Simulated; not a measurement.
{"material": "amorphous ZrSiO₄", "defect": "interstitial H", "method": "These results are calculated by density functional theory, in the hybrid HSE06 unless a key names another functional. The film is modelled by 6 periodic cells, with no surface, which were chosen from 8 for a low energy, a wide gap and few dangling bonds. First the learned potential PET-MAD-S 1.6 quenched them from the melt at about 70 K/ps, with springs to keep hot anions from pairing. r²SCAN then aged each by keeping whichever of over 100 local disturbances lowered it, and r²SCAN+rVV10 relaxed it to zero stress. Plain r²SCAN then relaxed its atoms once more. Each site is a random hollow of a cell. The film only relaxes about the defect, and isn't melted or annealed with it, so an impurity that was there during growth may be bonded otherwise. The search can move the defect by a bond or more, and to another place at each charge. Our plane-wave PAW DFT code relaxed each charge at fixed volume and spin, first in r²SCAN (500 eV) from distorted starts and from the neighbouring charges' structures, and then in HSE06 (450 eV) from the best of those, at Γ. Spin–orbit coupling and zero-point motion are left out. Charged cells have Kumagai and Oba's correction, and vertical levels that of Gake et al., both in our own code, with the film's dielectric constants from perturbation theory in r²SCAN, at Γ in one to three of its cells.", "known_error": "In our tests, mostly on vacancies, H and main-group guests in oxides and nitrides, a site's thermodynamic level in HSE06 moved by 0.05 eV in VASP at the same structures (root mean square), by 0.2 in a cell four times as large, and by 0.2 with 60% more starts, which moved a mean of six sites by 0.1. Most hardly moved, and a few by 1 eV or more. Those starts moved HSE06's vertical levels by 0.4 eV, and formation energies in both HSE06 and r²SCAN by 0.2, apart from two sites in Si₃N₄. Where we compared them, HSE06's gaps of such cells lay from about 1.5 eV under measured ones (SiO₂ and AlN) to about 1 over (Nb₂O₅), so whether a level near an edge is in a real film's gap isn't settled.", "check_against_measurements": "In HSE06, eleven vertical levels in amorphous oxides were 0.9 eV from measured absorption, photoemission and detrapping energies (root mean square), which misses our bar of 0.6, though an absorption also has the attraction that these leave out. The error in a change was 1.2 eV, against 2.1 for predicting none. HSE06's thermodynamic levels in two silicate glasses failed against redox potentials in melts: under 80% of pairs were in order, and changes were worse than predicting none. A melt compensates each charge and these cells don't, and the errors follow the defect's charge, by about 1 eV for each unit.", "definitions": "A level is the Fermi level at which two relaxed charges are equal in energy, whatever barrier lies between them. A vertical level keeps the atoms of its first charge, and has no attraction between electron and hole. Each method's edges are its own highest filled and lowest empty levels of the same cell with nothing added. They can be tail states, and they and the film's own traps can lie on the miscoordinated atoms that a fast quench leaves. U is the level at which a charge gains an electron less that at which it loses one. It is given only at sites where every carrier is on or beside the defect, so its mean needn't be the difference of the mean levels. A carrier counts as spread if under about half of it lies in a sphere of 15 atoms' volume. So small a cell can't hold a shallow, hydrogen-like state. A state with no unpaired electron is spin-restricted. Each method has its own state of each charge, which is the lowest that it found, except that one with a spread carrier has to be 0.7 eV lower to count, and one with a carrier trapped elsewhere 0.5 eV. Charges that weren't tried can be lower, as the film itself can trap further carriers. A bond is any contact within 0.45 Å of the covalent radii's sum that no third atom bridges at over 80°. Formation energies have the Fermi level at the method's own valence edge, and exchange atoms with H₂ molecules. They leave out what the glass itself gained, where undoing the defect shows a gain.", "charges_tried": ["+1", "0", "−1"], "sites": 6, "levels": [{"charges": "+1/0", "above_valence_edge_in_hse06_ev": {"mean": 4.78, "standard_deviation": 0.23, "sites": 6}, "below_conduction_edge_in_hse06_ev": {"mean": 0.79, "standard_deviation": 0.22, "sites": 6}, "above_valence_edge_by_site_in_hse06_ev": [4.7, 5.13, 4.68, 4.5, 4.72, 4.96], "above_valence_edge_where_all_carriers_are_on_or_beside_the_defect_in_hse06_ev": {"mean": 4.84, "standard_deviation": 0.25, "sites": 3}, "above_valence_edge_in_r2scan_ev": {"mean": 3.84, "standard_deviation": 0.13, "sites": 6}, "notes_on_hse06": ["At 3 of the 6 sites a carrier lies mainly on the film's atoms beyond the defect's first neighbours at charge 0, in a trap that the film has anyway or that the defect made.", "At 3 of the 6 sites the spin changes on the atoms beside the H, and hardly on the H itself."]}, {"charges": "0/−1", "above_valence_edge_in_hse06_ev": {"mean": 3.68, "standard_deviation": 0.21, "sites": 6}, "below_conduction_edge_in_hse06_ev": {"mean": 1.88, "standard_deviation": 0.3, "sites": 6}, "above_valence_edge_by_site_in_hse06_ev": [3.93, 3.62, 3.54, 3.97, 3.45, 3.6], "above_valence_edge_where_all_carriers_are_on_or_beside_the_defect_in_hse06_ev": {"mean": 3.54, "standard_deviation": 0.08, "sites": 3}, "above_valence_edge_in_r2scan_ev": {"mean": 2.88, "standard_deviation": 0.29, "sites": 6}, "notes_on_hse06": ["At 3 of the 6 sites a carrier lies mainly on the film's atoms beyond the defect's first neighbours at charge 0, in a trap that the film has anyway or that the defect made.", "At 3 of the 6 sites the spin changes on the atoms beside the H, and hardly on the H itself."]}, {"charges": "+1/−1", "above_valence_edge_in_hse06_ev": {"mean": 4.23, "standard_deviation": 0.12, "sites": 6}, "below_conduction_edge_in_hse06_ev": {"mean": 1.33, "standard_deviation": 0.19, "sites": 6}, "above_valence_edge_by_site_in_hse06_ev": [4.31, 4.37, 4.11, 4.24, 4.08, 4.28], "above_valence_edge_in_r2scan_ev": {"mean": 3.36, "standard_deviation": 0.12, "sites": 6}}], "vertical_levels": [{"from_charge": "+1", "to_charge": "0", "above_valence_edge_in_hse06_ev": {"mean": 5.6, "sites": 1}, "below_conduction_edge_in_hse06_ev": {"mean": 0.03, "sites": 1}, "above_valence_edge_by_site_in_hse06_ev": [null, null, null, null, 5.6, null], "notes_on_hse06": ["At 5 of the 6 sites there is no value, as a carrier lay away from the defect, the orbital nearest the gap wasn't the defect's, the changed state wasn't found on it, or a calculation failed. The mean leaves such sites out."]}, {"from_charge": "0", "to_charge": "+1", "above_valence_edge_in_hse06_ev": {"mean": 3.49, "standard_deviation": 0.18, "sites": 3}, "below_conduction_edge_in_hse06_ev": {"mean": 2.09, "standard_deviation": 0.25, "sites": 3}, "above_valence_edge_by_site_in_hse06_ev": [null, 3.69, 3.33, null, 3.45, null], "notes_on_hse06": ["At 3 of the 6 sites there is no value, as a carrier lay away from the defect, the orbital nearest the gap wasn't the defect's, the changed state wasn't found on it, or a calculation failed. The mean leaves such sites out."]}, {"from_charge": "−1", "to_charge": "0", "above_valence_edge_in_hse06_ev": {"mean": 0.51, "standard_deviation": 0.32, "sites": 5}, "below_conduction_edge_in_hse06_ev": {"mean": 5.04, "standard_deviation": 0.3, "sites": 5}, "above_valence_edge_by_site_in_hse06_ev": [0.49, 0.98, 0.43, 0.1, null, 0.55], "notes_on_hse06": ["At 1 of the 6 sites there is no value, as a carrier lay away from the defect, the orbital nearest the gap wasn't the defect's, the changed state wasn't found on it, or a calculation failed. The mean leaves such sites out."]}], "u_by_charge_in_hse06_ev": {"0": {"mean": -1.31, "standard_deviation": 0.19, "sites": 3}}, "states_in_hse06": [{"charge": "+1", "sites_by_where_its_carriers_lie": {"on or beside the defect": 6}, "sites_where_it_is_the_lowest_of_the_charges_tried_somewhere_in_the_gap": 6, "sites_by_unpaired_electrons": {"0": 6}, "bonds_of_the_added_H": {"O": {"mean_number": 1.0, "mean_length_angstrom": 0.98}}, "formation_energy_in_hse06_ev": {"mean": -3.57, "standard_deviation": 0.09, "sites": 6}, "formation_energy_in_r2scan_ev": {"mean": -2.72, "standard_deviation": 0.08, "sites": 6}}, {"charge": "0", "sites_by_where_its_carriers_lie": {"some trapped elsewhere in the film": 3, "on or beside the defect": 3}, "sites_where_it_is_the_lowest_of_the_charges_tried_somewhere_in_the_gap": 0, "sites_by_unpaired_electrons": {"1": 6}, "sites_by_element_with_most_spin": {"Zr": 6}, "the_guests_spin_and_bonds_are_of": "the 3 of these sites with no carrier elsewhere", "spin_on_the_added_H_where_the_state_has_unpaired_electrons": {"mean": 0.01, "standard_deviation": 0.01, "sites": 3}, "bonds_of_the_added_H": {"O": {"mean_number": 1.0, "mean_length_angstrom": 0.99}}, "formation_energy_in_hse06_ev": {"mean": 1.21, "standard_deviation": 0.2, "sites": 6}, "formation_energy_in_r2scan_ev": {"mean": 1.12, "standard_deviation": 0.18, "sites": 6}}, {"charge": "−1", "sites_where_it_is_the_lowest_of_the_charges_tried_somewhere_in_the_gap": 6, "sites_by_unpaired_electrons": {"0": 6}, "bonds_of_the_added_H": {"Zr": {"mean_number": 1.5, "mean_length_angstrom": 1.98}, "Si": {"mean_number": 0.2, "mean_length_angstrom": 1.47}}, "formation_energy_in_hse06_ev": {"mean": 4.9, "standard_deviation": 0.18, "sites": 6}, "formation_energy_in_r2scan_ev": {"mean": 4.0, "standard_deviation": 0.18, "sites": 6}}], "film": {"cells": 6, "atoms_in_a_cell": {"O": 72, "Si": 18, "Zr": 18}, "atoms_of_all_its_cells_by_number_of_bonds_in_r2scan": {"O": {"2": 202, "3": 216, "4": 14}, "Si": {"4": 105, "5": 3}, "Zr": {"5": 14, "6": 57, "7": 35, "8": 2}}, "density_in_r2scan_rvv10_g_per_cm3": 3.78, "static_dielectric_constant_in_r2scan": 10.42, "electronic_dielectric_constant_in_r2scan": 3.32, "gap_in_hse06_ev": 5.57, "gap_in_r2scan_ev": 4.33, "cells_found_to_trap_one_hole_stably_with_nothing_added_in_hse06": "6 of 6", "level_of_that_hole_above_valence_edge_in_hse06_ev": {"mean": 0.85, "standard_deviation": 0.1, "sites": 6}, "cells_found_to_trap_one_electron_stably_with_nothing_added_in_hse06": "6 of 6", "level_of_that_electron_above_valence_edge_in_hse06_ev": {"mean": 5.01, "standard_deviation": 0.16, "sites": 6}}, "run_times": ["a batch of r²SCAN relaxations in our DFT code, 123 runs (108 to 109 atoms): 12 to 833 s each on 16 vCPUs (AMD EPYC).", "a batch of HSE06 relaxations in our DFT code, 36 runs (2 to 109 atoms): 13 to 489 s each on 16 vCPUs (AMD EPYC, Intel Xeon).", "a batch of HSE06 single points in our DFT code, 6 runs (109 atoms): 63 to 165 s each on 16 vCPUs (AMD EPYC)."]}